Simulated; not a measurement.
{"formula": "YMg2Sb2", "space_group": "P-3m1", "property": "optical response and colour of a metal", "method": {"name": "r²SCAN+rVV10", "program": "dft", "known_error": "In our tests on 21 metals, its reflectance near 633 nm missed the measured one by 4 percentage points in the median, but by 19 to 28 in copper, TiN and AuAl₂, and in an earlier test by 38 in VN."}, "notes": ["The spectrum is that of independent particles, without local fields or spin–orbit coupling. The free electrons' damping isn't calculated, but taken as 0.1 eV. The transitions between bands are smeared by 0.1 eV, and their lifetimes, which would smooth peaks and dips, are left out.", "A reflectance is a flat surface's at normal incidence, and the colour is that of its mirror reflection in daylight. They and ε are means over polarisations. The film is free-standing and has that mean ε, and the sunlight is AM1.5G. The sphere is far smaller than the wavelength, and a value for a range is a mean over photon energy. The dip is the lowest clear local minimum from 390 to 750 nm, and its place is only rough.", "The lowest plasmon is taken as the first energy at which ε₁ rises through zero with an ε₂ under 2, or under 5 if that zero is sharp. The strongest peak of energy loss can lie far higher. Over 8 eV ε₁ often grazes zero, so the plasmon can be many eV wide, and another zero could have counted. Its energy hasn't been tested against measurement."], "values": {"unscreened_plasma_energy_of_free_electrons_eV": 3.65, "least_unscreened_plasma_energy_over_polarisations_eV": 0.82, "polarisation_of_plasmon_and_onset": "across c", "lowest_plasmon_eV": 13.86, "interband_onset_eV": 0.6, "reflectance_percent": {"450 nm": 34, "550 nm": 38, "633 nm": 31, "650 nm": 29}, "permittivity_at_633_nm": {"ε1": 10, "ε2": 5.0}, "dip_in_reflectance": {"wavelength_nm": 720, "reflectance_percent": 24}, "interband_ε2": {"0.5 eV": 0.47, "0.75 eV": 1.6, "1 eV": 3.3, "1.25 eV": 10, "1.5 eV": 6.8, "2 eV": 5.4, "3 eV": 9.8, "5 eV": 11}, "colour_CIELAB": {"L*": 67, "a*": -7, "b*": 2, "C*": 7}, "sunlight_absorbed_by_an_opaque_piece_percent": 60, "daylight_through_a_10_nm_film_percent": 40, "width_of_hyperbolic_range_eV": 0.7, "absorption_of_a_small_sphere_in_water_um2_per_um3": {"400 to 700 nm": 9.8, "700 to 1350 nm": 11}, "mean_interband_ε2_from_800_to_2500_nm": 4.7}, "structure": {"cell": {"a": 4.624, "c": 7.239}, "sites": [["Y", "1a", 0, 0, 0], ["Mg", "2d", "1/3", "2/3", 0.3587], ["Sb", "2d", "1/3", "2/3", 0.7588]], "relaxed_in": "r²SCAN+rVV10", "starting_structure": "a calculated one from the Alexandria database"}, "ground_state": {"method": "r²SCAN+rVV10", "program": "dft", "energy_above_hull_meV_per_atom": 68, "magnetic_order": "none"}, "notes_on_the_results": {"notes": ["The free electrons' plasma energy is 3.65 eV (4.4 across c and 0.8 along c). The plasmon is given for light polarised across c, where the crystal conducts best. That polarisation's ε₁ first rises through zero at 1.41 eV, but with an ε₂ of 5.2 that is too damped to count as a plasmon. The lowest zero that is sharp, or has little loss, is the plasmon at 13.86 eV.", "Up to 8 eV, the mean ε₂ of the transitions between bands has local peaks of 9.7 at 1.3 eV, 11 at 2.4 eV and 16 at 4.6 eV. For light polarised across c, the ε₂ of the transitions between bands first reaches 1 at 0.60 eV. A clear window, in which it stays under 1 just above the plasmon, is looked for only where the plasmon lies under 5 eV.", "At 633 nm, depending on the polarisation, it reflects 28% across c and 36% along c, a contrast of 8 points.", "Between 0.5 and 5 eV, a small sphere of it in water absorbs with its most prominent peak at 1.39 eV, where its cross-section for each volume is 15 μm² per μm³ and ε is −0.25 + 5.4i for the polarisation that absorbs most. By 5 eV that cross-section has risen further, to 46. The sphere's plasmon needs ε₁ near −3.5 and a small ε₂.", "From 0.3 eV, the lowest energy that is looked at, to 1.00 eV the crystal is hyperbolic: ε₁ is negative for one polarisation and positive for another, and in both larger in size than ε₂. The loss matters least at 0.56 eV, where ε is −47 + 12i across c and 16 + 0.92i along c. Its upper end is set by the negative ε₁, and just beyond it ε is −4.8 + 5.1i across c."]}, "run_times": {"this_property": ["r²SCAN+rVV10 single point with independent-particle optics (5 atoms, 450 k-points, 74 bands, k·p interpolation between the k-points): 44 s on 4 vCPUs (Intel Xeon)."]}}